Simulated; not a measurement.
{"formula": "Ba2NdMoO6", "space_group": "C2/m", "property": "magnetic ground state among collinear orders", "method": {"name": "r²SCAN+U (U = 2.7 eV on Mo)", "program": "our DFT code", "known_error": "On oxides and halides with a U in our tests, it told rightly whether a magnet has a net moment or is an antiferromagnet in 158 of 184, missed measured ordered moments by 0.3 μB on average, and gave an order to 10 of 11 that really have none. Its competing phases and elements may have used any of our builds. Put on one zero, their energies agreed within 0.13 meV per atom in nine of ten, but about one magnetic run in fifty ended in another state."}, "notes": ["The moments are spins alone, and a site's is that within a sphere whose radius is about 0.4 of its atom's shortest bond. That holds only a third to three quarters of a 4d or 5d ion's spin.", "A measured crystal that otherwise matches it is reported with a distortion to a lower symmetry, which the calculated one lacks.", "Nd is calculated as trivalent, with its 4f electrons held in the core, so their moment and levels are left out. Its PAW file is pslibrary's, regenerated with an added f projector that was set by agreement with VASP.", "The gap in r²SCAN+U may be too narrow, but a U on Mo or W can also open a gap in a crystal that is really a metal.", "A U can give moments to a compound with one d electron that really has none, as it does the metal SrVO₃, and VO₂, whose ions really pair.", "With a U, an order of the d orbitals can distort a crystal far more than it really does."], "caution": "Some of these results are doubtful; see the notes after them.", "structure": {"cell": {"a": 10.367, "b": 6.083, "c": 6.123, "beta": 125.72}, "sites": [["Ba", "4i", 0.248, 0, 0.7407], ["Nd", "2a", 0, 0, 0], ["Mo", "2d", 0, 0.5, 0.5], ["O", "4i", 0.2771, 0, 0.217], ["O", "8j", 0.0331, 0.266, 0.3028]], "relaxed_in": "r²SCAN+U (U = 2.7 eV on Mo)", "starting_structure": "a calculated one from the Materials Project"}, "values": {"magnetic_order_without_4f_moments": "antiferromagnetic", "kind_of_order_is_decided_in_this_method": true, "net_moment_without_4f_moments_μB_per_formula_unit": 0.0, "site_moments_without_4f_moments_μB": {"Mo": [0.52, -0.52]}, "list_of_orders": [{"order": "the ground state's order (spins opposed in half of the Mo–Mo pairs at 6.01 Å, half at 6.05 Å, all at 6.08 Å and all at 6.12 Å)", "energy_meV_per_magnetic_atom": -13.1}, {"order": "spins opposed in half of the Mo–Mo pairs at 6.01 Å, half at 6.05 Å, all at 6.08 Å and none at 6.12 Å", "energy_meV_per_magnetic_atom": -8.3}, {"order": "spins opposed in none of the Mo–Mo pairs at 6.01 Å, all at 6.05 Å, none at 6.08 Å and all at 6.12 Å", "energy_meV_per_magnetic_atom": -5.8}, {"order": "spins opposed in all of the Mo–Mo pairs at 6.01 Å, none at 6.05 Å, none at 6.08 Å and all at 6.12 Å", "energy_meV_per_magnetic_atom": -5.7}, {"order": "parallel spins", "energy_meV_per_magnetic_atom": 0}]}, "measured": ["The measured magnetic order is antiferromagnetic, with both Nd and Mo moments ordered, at low temperature (quoted by Collins and Cussen, Journal of Solid State Chemistry, 2013). The calculation holds the 4f electrons of Nd in the core, and so leaves out their moments.", "A real order can be non-collinear, or repeat over a longer distance than any of the few arrangements that are calculated."], "ground_state": {"method": "r²SCAN+U", "program": "our DFT code", "energy_above_hull_meV_per_atom": 4}, "notes_on_the_results": {"notes": ["By their coarse meshes of k-points, the list's energies can be several meV off.", "The crystal's relaxation began in space group Fm-3m with 10 atoms in the primitive cell, and didn't keep that symmetry.", "Spins are opposed in half of the Mo–Mo pairs at 6.01 Å and in half at 6.05 Å. The spins form alternating (1 1 −1) layers, 4.3 Å apart. In the usual cubic axes of the undistorted crystal, they are (100) layers. With its spins parallel, the net moment is 1.00 μB per formula unit, which counts the spin outside the spheres too.", "This is the lowest state found from seven collinear starts. The list's distances and energies, per Mo, are from rougher runs with fewer k-points, on the structure relaxed from parallel spins. With the full k-points, and relaxed only where that promised a gain, this state lies 13.1 meV per Mo below parallel spins. Relaxing this order promised next to no gain, so its structure is the one to which the parallel start relaxed. The list leaves out further states, from +0.7 up.", "The electrons with a U may settle in several states, and this is the lowest that a search found in this cell. The orbitals with a U have less symmetry than the starting structure, and the atoms were free to follow. A run that starts from free atoms' orbitals, with high parallel spins, ends instead in a metal. That lies 21 meV per atom above the lowest state that a search of the orbitals finds, with both on a starting guess that a learned potential had relaxed and DFT hadn't."]}}